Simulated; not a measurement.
{"film": "Mo", "face": "Mo(110)", "precursor": "MoF6", "co_reactants": ["CH3CH(CH3)OH"], "about": "A calculated cycle of thermal atomic layer deposition (ALD), in growth on one face of the film itself, so it says nothing of nucleation on another material. Its values are calculated, and use a measurement only where they say so. The precursor and the process may never have been tried, and volatility wasn't calculated. * marks an adsorbed species, (g) a gas and (s) a solid. Formulas show which atoms are joined, and no multiple bonds.", "caveat": "In rev-vdW-DF2's tests of this slab with Cl, CO and an adatom, a finer k-mesh than the energies' moved an energy of adsorption by up to 0.03 eV (1.5%), a wider cell (where the site was the same) by 0.02 eV (0.8%), and more held layers by 0.02 eV (0.9%), where the percentages are of those energies' mean size.", "series": ["Thermal ALD on Mo(110) with CH3CH(CH3)OH, in which the metal's precursor changes", "Thermal ALD on Mo(110) from MoF6, in which the co-reactant changes", "Thermal ALD from MoF6 and CH3CH(CH3)OH, in which the film or its face changes"], "conditions": "MoF6 at 10 Pa for 2 s, then CH3CH(CH3)OH at 100 Pa for 10 s, each followed by 5 s in vacuum.", "method": {"slab": "The slab was cut from the crystal at rev-vdW-DF2's lattice (a = 3.149 Å), and is 6.7 Å thick, with its lowest 50% of atoms held.", "dft": "Plane-wave PAW DFT in our DFT code. Each adsorbed fragment and each step was calculated alone on a slab about 11 to 14 Å wide. Learned potentials proposed poses and paths, and rev-vdW-DF2 gave the structures and the adsorbates' harmonic vibrations. r²SCAN+rVV10, optB88-vdW and RPBE are single points on those. optB88-vdW is close kin to rev-vdW-DF2, so their agreement shows little. RPBE has no dispersion, and can leave a molecule unbound on those structures, which acts as a false barrier to its landing, so its kinetics means little for bulky precursors.", "network": "The steps were listed by rule: the loss of each ligand, the scissions of small fragments, chosen transfers of H and of ligands, and the ways to volatile products. A step outside that list may be faster. A metal complex or silane that any of our cycles doses is taken only in the pose in which it lands, even where a step makes it on the face. Some have a form that is lower by 0.2 to about 2 eV, so such a step can be far too slow. A larger ligand breaks down only by the one or two routes that a rough search with the learned potential PET-MAD found easiest, and takes H in one order. That choice matters: for one Ru precursor, adding other cycles' carbon fragments cut the growth 7 to 600 times, and the precursor's own deposition thousands of times.", "rates": "Harmonic transition-state theory, on the adsorbates' own modes less a saddle's lowest, with those under 50 cm⁻¹ raised to that, and ideal gases with their full entropy. There's no tunnelling, and equivalent paths count once. Diffusion and a molecule's landing in its adsorbed state are assumed to have no barrier. An atom joins or leaves a solid, with no barrier, as a bare adatom. On a flat face a lone one usually lies well above the solid, so the last ligand may leave more easily at a real step or island. A metal atom can also do so with one of the face's O, as at a kink, and in a further run with one halogen. Either can give etching, which may or may not be real. Where DFT's layers of a compound film's own elements, or of Al or Zn, gather into islands, atoms also pass straight between those and the solids, which can speed etching as well as growth, though a step's values are a lone adatom's. Other atoms first have to leave theirs.", "simulation": "Our own mean-field rate equations, with 15 sites a nm² and nothing fitted to measurements, ran from the clean face for up to 100 cycles. Residues can go on building up for thousands, so even a growth that isn't marked as still changing may later fall, or stop. By-products never return, one with a metal, Si or B but no C or H leaves no faster than its vapour pressure in that functional allows (where it isn't also a reactant, and the calculated solids and 100 Pa of O2 can make it up; RPBE's is often many powers of ten above the others', and can give false etching), and the face keeps its structure. In a cycle, residues stay on top and block the face, and a solid that their chemical potentials favour is only noted. The precursor was also run by itself, on the steps that all its cycles on this face share, and once more with its metal's carbides, nitrides, oxides and phosphides free to grow and one atomic layer of the film within reach. Any carbon of its own can also become graphite, with no barrier, in a third such run, and in no other. In those three its own O, and its N except on a nitride, are crowded as its other fragments are. No other solid has a surface of its own, so the model can miss the growth of an oxide that ends a real window. The cycles ended sooner only where they repeated exactly, or were very slow to integrate. Any others are marked as still changing if their deposit varied by over 5% plus 0.005 atoms a nm² in the last 30, unless they swing. A swing's mean can depend on the time steps. Bare foreign adatoms that are under 1e-20 a site name no solid, unless the face also holds islands of them, or bare carbon chains.", "crowding": "A fragment's binding weakens as in DFT's layers of it, or of one with the same two or more atoms other than H, and steeply beyond the densest, which a small cell can make too sharp for a large ligand. Any other, and NH3, is raised by the layer's spreading pressure times its van der Waals footprint, and if it's volatile by at most its binding. Any attraction in DFT's layers is left out, unless single atoms gather into islands. A gas with a calculated vapour pressure counts as volatile above 1e-4 Pa, a sharp switch that can itself start or stop the growth. Only this cycle's own layers lend their curves, so another cycle on this face may crowd the same fragment differently. A molecule that may lie on top of the layer takes almost no room, so one that evaporates slowly can pile up past a layer. A metal complex's saddle is raised as its reactants are, and any other by the mean of its two sides. There are no hydrogen bonds between unlike species, so NH3 and H2O are hindered too much. In 5678 of our rev-vdW-DF2 calculations of a fragment or a saddle in a layer of another, made after this rule was chosen, the mean rise was 0.52 eV, and 0.80 eV by this rule, whose mean error was 0.50 eV (77% of the rises' mean size). 40% of those layers were of O, CO, Cl or F, and 75% on pure metals. A full layer can jam, since a step's products need their whole size in it, which can give a false lack of growth. Growth can be very sensitive to those sizes: making one residue 7% smaller cut one cycle's a hundredfold, and giving fragments that differ only in H their own sizes, in place of one, moved some onsets by over 200 K, in several functionals alike. The model also assumes that H crowds only H, that bare metal atoms crowd only each other, that a co-reactant's own O, N, halogen, Si, B, Al or Zn species crowd only each other (but for O beside a halide or oxide precursor), and that all the rest crowd each other. In DFT's layers those groups do crowd each other. The assumption stands in for a real layer's defects and for reactions on top of it, so the groups' amounts can add up to more than a real face holds. One further run has a single group. Where a layer was calculated in two cells, and its lone fragment binds more strongly in the wider one than in the narrower, that gain is left out, as is any smaller repulsion."}, "checks_against_measurements": ["This model missed our pass mark against published processes (70% of each outcome right, and temperatures within 50 K, better than guessing their median and 75% in order). So did an earlier version, whose cases guided its changes. It ran at its own doses, on flat faces, and is fitted to no case, but wasn't built blind to any. Growth counted, self-limited or not, at any temperature that the paper tried, unless one foreign solid stayed favoured. The figures are rev-vdW-DF2's. Its new cases are too few for a pass. Of 6 processes that grew the metal, it grew it in 3, but all of those are just old cases with one more dose. In 6 that grew an oxide or a nitride, it grew no metal, but nothing else either. For 7 precursors, its temperatures of decomposition were a mean 219 K from the published ones (42% of the absolute temperature; +162 K with its sign), or 120 K (23%; +40 K) if their carbon can become graphite, against 85 K for guessing their median. Many of the published ones are only upper bounds, and one is disputed. On the old cases, which are no test of the changes, it grew the metal in 19 of the 24 that did (RPBE in 4, and rev-vdW-DF2 in 2 if every adsorbate crowds every other), and wrongly in 3 of the 11 that didn't. It was off by 78 K (16%; +58 K) in 18 lowest reported temperatures of growth, against 47 K for guessing, and by 267 K (50%; +255 K) in 8 of decomposition, or 126 K (24%; +37 K) with graphite, against 86 K. Temperatures outside 50 to 650 °C count as those ends, and without graphite 9 of the 15 precursors didn't decompose below 650 °C. Most of the processes that grew the metal burn the ligands of Ru, Rh or Ir, and none confirms the model's growth from a chloride, or of a silicide or an aluminide.", "Against the tabulated enthalpies of 26 whole reactions of 12 precursors (halides, carbonyls and RuO₄), for each molecule of precursor, the mean absolute error was 1.57 eV (47% of the mean size) in rev-vdW-DF2, 1.59 (47%) in r²SCAN+rVV10, 1.94 (57%) in optB88-vdW and 1.76 (52%) in RPBE. Every one was too far uphill in every method, so the methods' spread doesn't show this error. VASP repeated three of them in all but RPBE, and was a further 0.05 to 0.36 eV uphill (2% to 13% of the error). In rev-vdW-DF2, 93 differences between them of over 0.3 eV (5.1 on average) were 15% off, and 95% had the right sign. So rev-vdW-DF2 missed our pass mark (0.5 eV and 15%). For 3 that burn two precursors' ligands, the mean absolute error was 5.53 eV (8.9% of the mean size) in rev-vdW-DF2, 4.46 (7.1%) in r²SCAN+rVV10, 5.67 (9.1%) in optB88-vdW and 4.88 (7.8%) in RPBE. So rev-vdW-DF2 missed our pass mark (the same).", "Against 15 barriers of small molecules on Ru, Rh, Ir and NiAl, derived from measurements (three are those of functionals that match molecular beams, one of them RPBE), the mean absolute error was 0.41 eV (46% of the mean size) in rev-vdW-DF2, 0.50 (55%) in r²SCAN+rVV10, 0.35 (39%) in optB88-vdW and 0.16 (18%) in RPBE. On average rev-vdW-DF2 put the 7 from the gas 0.56 eV (77%) too low, the 5 splittings on the surface 0.29 eV (31%) too low and the 3 recombinations 0.28 eV (22%) too high. In rev-vdW-DF2, 29 differences between them of over 0.2 eV (0.87 on average) were 58% off, and 86% had the right sign. So rev-vdW-DF2 missed our pass mark (0.2 eV and 25%, with differences under 50% off and 85% right in sign). RPBE met it. Trends between faces are barely tested. No measured case had a halogen, a precursor or a large ligand, or was on Mo or a silicide.", "Against 9 binding energies of H, O and small molecules on Ru, Rh and Ir, derived from measurements, the mean absolute error was 0.33 eV (29% of the mean size) in rev-vdW-DF2, 0.49 (43%) in r²SCAN+rVV10, 0.33 (29%) in optB88-vdW and 0.29 (25%) in RPBE. In rev-vdW-DF2, all of them were too strong. RPBE's error is mostly that of NH₃ and two alkanes, which it binds too weakly or not at all. In rev-vdW-DF2, 7 differences between them of over 0.2 eV (0.61 on average) were 25% off, and 100% had the right sign. So rev-vdW-DF2 missed our pass mark (0.2 eV and 25%, with differences under 50% off and 85% right in sign). Trends between faces are barely tested. No measured case had a halogen, a precursor or a large ligand, or was on Mo or a compound."], "this_network": {"fragments": 67, "steps": {"with a saddle": 96, "with no saddle on their lowest proposed path": 1, "with an estimated top": 2, "dropped, since a fragment of theirs falls apart by itself": 1, "left out for want of a value": 1}, "layers": 11, "left_out": ["MoF6* + H* → MoF5* + HF*"]}, "how_steps_are_given": "Each functional's list is the reaction energy and the barrier (electronic, in eV), and log10 of the rate constant per second at 200, 300 and 400 °C. All are for the bare face, and count from reactants that lie apart, so crowding changes them. A rate is the constant times each reactant's coverage, and a landing's is for one site at its dose's pressure. The bonds and the prefactor are rev-vdW-DF2's, and the prefactor goes with the electronic barrier at 300 °C. The lists of fastest steps rank only scissions, chosen transfers and desorption, and not additions or most other reverse steps, which may be faster.", "cycle": {"simulation": "rev-vdW-DF2's at 400 °C", "outcome": "no growth of Mo, with solid MoF3 favoured", "route": "A closed route for one unit of film, which doesn't run at any useful rate. It's pieced together from the commonest steps in any of that simulation's cycles, with a preference for taking up a co-reactant and for ordinary by-products.", "net": {"reaction": "MoF6(g) + 3 CH3CH(CH3)OH(g) → Mo(s) + 3 CH3C(CH3)O(g) + 6 HF(g)", "electronic energy, and free energy at 200, 300 and 400 °C with each gas at 1 bar, in eV": {"rev-vdW-DF2": [3.64, -0.39, -1.15, -1.92], "r²SCAN+rVV10": [4.11, 0.08, -0.68, -1.45], "optB88-vdW": [3.95, -0.08, -0.84, -1.61], "RPBE": [2.9, -1.13, -1.89, -2.65]}, "agreement": "The functionals agree on the sign at 300 °C, where they differ by up to 1.21 eV, or 106% of its mean size.", "by_other_methods": {"about": "Enthalpy at 298 K, partly from measurement. The gases and the solid's free atoms are in each method, in Gaussians, with rev-vdW-DF2's vibrations. The atoms condense by their elements' measured enthalpies of sublimation (CRC Handbook, 2000), and a compound forms from its elements in rev-vdW-DF2. It has no spin–orbit coupling, whose lowering of a heavy atom would put deposition further downhill. No rate or simulation uses it. Against the tabulated enthalpies of 12 reductions of gaseous halides and oxides by H₂, the mean absolute error was 0.46 eV (20% of the mean size) in ωB97M-V, 0.55 (23%) in ωB97M(2) and 0.35 (15%) in CCSD(T). So ωB97M-V missed our pass mark (0.5 eV and 15%). On the 26 reactions by which the slabs' methods were checked, the mean absolute error was 0.72 eV (21% of the mean size) in ωB97M-V, 0.85 (25%) in ωB97M(2) and 0.32 (9.4%) in CCSD(T). On the 3 that burn ligands, the mean absolute error was 1.68 eV (2.7% of the mean size) in ωB97M-V, 1.68 (2.7%) in ωB97M(2) and 0.32 (2.1%) in CCSD(T) (on the 1 that gave a value). No scored case had Rh or Ir.", "enthalpy_at_25_°C_eV": {"CCSD(T)": 0.79, "ωB97M-V": 1.23, "ωB97M(2)": 1.61}}}, "doses": [{"dose": "MoF6", "sum": "MoF6(g) → Mo(s) + 6 F*", "steps": [{"step": "MoF6(g) → MoF6*", "rev-vdW-DF2": [-2.59, 0.0, 3.7, 3.7, 3.7], "r²SCAN+rVV10": [-3.37, 0.0, 3.7, 3.7, 3.7], "optB88-vdW": [-2.81, 0.0, 3.7, 3.7, 3.7], "RPBE": [-1.46, 0.0, 3.7, 3.7, 3.7]}, {"step": "MoF6* → MoF5* + F*", "rev-vdW-DF2": [-1.88, 6.2, 7.4, 8.3], "r²SCAN+rVV10": [-1.93, 0.56, 7.2, 8.2, 9.0], "optB88-vdW": [-1.82, 0.61, 6.7, 7.8, 8.6], "RPBE": [-1.62, 0.3, 10.0, 10.5, 10.9], "bonds_at_the_saddle": "Mo–F 3.35 Å", "log10_prefactor": 13.1}, {"step": "MoF5* → MoF4* + F*, with no saddle by assumption", "note": "Many starts of MoF5* fell apart as they relaxed on the learned potential PET-MAD, so the simulation lets it split and rejoin with no saddle, beside any path that has one. DFT didn't test that.", "reaction_energy_eV": {"rev-vdW-DF2": -0.63, "r²SCAN+rVV10": -0.6, "optB88-vdW": -0.64, "RPBE": -0.44}}, {"step": "MoF4* → MoF3* + F*", "rev-vdW-DF2": [-0.1, 0.51, 7.5, 8.5, 9.1], "r²SCAN+rVV10": [-0.07, 0.53, 7.3, 8.3, 9.0], "optB88-vdW": [-0.1, 0.49, 7.7, 8.6, 9.3], "RPBE": [-0.23, 0.56, 7.0, 8.0, 8.7], "bonds_at_the_saddle": "Mo–F 2.97 Å", "log10_prefactor": 12.9}, {"step": "MoF3* → MoF2* + F*", "rev-vdW-DF2": [-0.44, 0.35, 9.0, 9.7, 10.1], "r²SCAN+rVV10": [-0.51, 0.34, 9.2, 9.8, 10.2], "optB88-vdW": [-0.47, 0.33, 9.2, 9.8, 10.3], "RPBE": [-0.25, 0.53, 7.1, 8.1, 8.8], "bonds_at_the_saddle": "Mo–F 2.26 Å", "log10_prefactor": 12.8}, {"step": "MoF2* → MoF* + F*", "rev-vdW-DF2": [0.3, 0.93, 4.0, 5.7, 6.9], "r²SCAN+rVV10": [0.25, 0.94, 3.9, 5.6, 6.8], "optB88-vdW": [0.3, 0.93, 4.0, 5.7, 7.0], "RPBE": [0.15, 0.79, 5.5, 6.9, 8.0], "bonds_at_the_saddle": "Mo–F 2.29 Å", "log10_prefactor": 13.9}, {"step": "MoF* → Mo* + F*", "rev-vdW-DF2": [0.16, 0.58, 6.5, 7.6, 8.3], "r²SCAN+rVV10": [0.12, 0.62, 6.1, 7.2, 8.0], "optB88-vdW": [0.13, 0.55, 6.8, 7.8, 8.5], "RPBE": [0.41, 0.72, 5.0, 6.3, 7.3], "bonds_at_the_saddle": "Mo–F 2.80 Å", "log10_prefactor": 12.7}, {"step": "Mo* → Mo(s)", "reaction_energy_eV": {"rev-vdW-DF2": -1.12, "r²SCAN+rVV10": -1.18, "optB88-vdW": -1.03, "RPBE": -0.99}}]}, {"dose": "CH3CH(CH3)OH", "sum": "3 CH3CH(CH3)OH(g) + 6 F* → 3 CH3C(CH3)O(g) + 6 HF(g)", "steps": [{"step": "CH3CH(CH3)OH(g) → CH3CH(CH3)OH*", "times": "3", "rev-vdW-DF2": [-1.03, 0.0, 5.0, 5.0, 4.9], "r²SCAN+rVV10": [-1.19, 0.0, 5.0, 5.0, 4.9], "optB88-vdW": [-1.08, 0.0, 5.0, 5.0, 4.9], "RPBE": [-0.13, 0.0, 2.0, 1.9, 1.9]}, {"step": "CH3CH(CH3)OH* → CH3CH(CH3)O* + H*", "times": "3", "rev-vdW-DF2": [-1.58, 0.28, 11.7, 12.0, 12.1], "r²SCAN+rVV10": [-1.7, 0.29, 11.6, 11.9, 12.1], "optB88-vdW": [-1.6, 0.3, 11.5, 11.8, 12.0], "RPBE": [-1.34, 0.37, 10.8, 11.2, 11.5], "bonds_at_the_saddle": "O–H 1.18 Å", "log10_prefactor": 14.4}, {"step": "CH3CH(CH3)O* → CH3C(CH3)O* + H*", "times": "3", "rev-vdW-DF2": [0.02, 0.81, 5.9, 7.1, 8.0], "r²SCAN+rVV10": [-0.02, 0.83, 5.6, 6.9, 7.8], "optB88-vdW": [0.09, 0.9, 4.9, 6.2, 7.3], "RPBE": [0.21, 0.97, 4.2, 5.7, 6.8], "bonds_at_the_saddle": "C–H 1.57 Å", "log10_prefactor": 14.2}, {"step": "CH3C(CH3)O* → CH3C(CH3)O(g)", "times": "3", "rev-vdW-DF2": [1.91, 1.91, -1.8, 1.7, 4.1], "r²SCAN+rVV10": [2.15, 2.15, -4.3, -0.3, 2.4], "optB88-vdW": [1.95, 1.95, -2.1, 1.4, 3.9], "RPBE": [0.7, 0.7, 11.2, 12.4, 13.1], "log10_prefactor": 18.6}, {"step": "F* + H* → HF*", "times": "6", "rev-vdW-DF2": [1.68, 1.78, -4.8, -1.6, 0.7], "r²SCAN+rVV10": [1.88, 1.99, -7.1, -3.4, -0.9], "optB88-vdW": [1.73, 1.84, -5.5, -2.2, 0.2], "RPBE": [1.46, 1.62, -3.2, -0.2, 1.9], "bonds_at_the_saddle": "F–H 1.16 Å", "log10_prefactor": 14.1}, {"step": "HF* → HF(g)", "times": "6", "rev-vdW-DF2": [0.32, 0.32, 10.9, 11.4, 11.7], "r²SCAN+rVV10": [0.41, 0.41, 9.9, 10.6, 11.0], "optB88-vdW": [0.32, 0.32, 10.8, 11.3, 11.6], "RPBE": [0.05, 0.05, 13.0, 13.1, 13.1], "log10_prefactor": 14.2}]}]}, "competing_reactions": {"fastest_steps_of_each_reactant_and_ligand": {"MoF6*": [{"step": "MoF6* → MoF5* + F*", "values": "as above"}, {"step": "MoF6* → MoF6(g)", "rev-vdW-DF2": [2.59, 2.59, -11.7, -7.1, -3.8], "r²SCAN+rVV10": [3.37, 3.37, -20.0, -13.9, -9.7], "optB88-vdW": [2.81, 2.81, -14.0, -8.9, -5.4], "RPBE": [1.46, 1.46, 0.3, 2.9, 4.6], "log10_prefactor": 15.7}], "CH3CH(CH3)OH*": [{"step": "CH3CH(CH3)OH* → CH3CH(CH3)O* + H*", "values": "as above"}, {"step": "CH3CH(CH3)OH* → CH3CH(CH3)OH(g)", "rev-vdW-DF2": [1.03, 1.03, 6.5, 8.3, 9.5], "r²SCAN+rVV10": [1.19, 1.19, 4.8, 6.8, 8.2], "optB88-vdW": [1.08, 1.08, 5.9, 7.8, 9.1], "RPBE": [0.13, 0.13, 13.0, 13.1, 13.1], "log10_prefactor": 17.3}, {"step": "CH3CH(CH3)OH* → CH3CH(CH2)OH* + H*", "rev-vdW-DF2": [-0.52, 0.69, 6.6, 7.6, 8.3], "r²SCAN+rVV10": [-0.64, 0.69, 6.6, 7.6, 8.3], "optB88-vdW": [-0.44, 0.77, 5.8, 6.9, 7.7], "RPBE": [-0.16, 0.97, 3.6, 5.1, 6.2], "bonds_at_the_saddle": "C–H 1.54 Å", "log10_prefactor": 13.7}]}, "the_precursor_alone": {"about": "One dose and purge of the precursor on the clean face at 400 °C, in rev-vdW-DF2's simulation.", "gases_given_off_less_taken_up_per_nm2": {"MoF6(g)": -2.5, "MoF5(g)": 0.13, "MoF4(g)": 0.0062}, "left_on_each_nm2": {"F*": 14}, "one_of_its_routes": "MoF6(g) → Mo(s) + 6 F*", "steps": [{"step": "MoF6(g) → MoF6*", "values": "as above"}, {"step": "MoF6* → MoF5* + F*", "values": "as above"}, {"step": "MoF5* → MoF4* + F*, with no saddle by assumption", "values": "as above"}, {"step": "MoF4* → MoF3* + F*", "values": "as above"}, {"step": "MoF3* → MoF2* + F*", "values": "as above"}, {"step": "MoF2* → MoF* + F*", "values": "as above"}, {"step": "MoF* → Mo* + F*", "values": "as above"}, {"step": "Mo* → Mo(s)", "values": "as above"}]}, "by_thermodynamics": {"about": "Each reactant's most favourable overall reaction by itself or with the film, whatever its rate, among the calculated solids and this network's gases, by rev-vdW-DF2's free energy at 300 °C.", "MoF6": "none", "CH3CH(CH3)OH": {"reaction": "13/2 Mo(s) + CH3CH(CH3)OH(g) → 3 Mo2C(s) + 1/2 MoO2(s) + 4 H2(g)", "electronic energy, and free energy at 200, 300 and 400 °C with each gas at 1 bar, in eV": {"rev-vdW-DF2": [-1.43, -3.79, -4.09, -4.41], "r²SCAN+rVV10": [-0.98, -3.34, -3.64, -3.96], "optB88-vdW": [-1.47, -3.83, -4.13, -4.45], "RPBE": [-0.16, -2.52, -2.82, -3.14]}, "agreement": "The functionals agree on the sign at 300 °C, where they differ by up to 1.31 eV, or 36% of its mean size."}}, "decomposition_in_the_gas": {"method": "Single points in Gaussian bases in our DFT code, on PBE0-D3(BJ) structures, for the single steps that a search with the learned potential OrbMol-v2 found likeliest. Saddles have transition-state theory's rates, and bonds that break without one a ceiling, from rejoining at every collision. The rates are for 10 Pa of the vapour in 100 Pa of N2, and are forward ones alone, so less is lost where the products rejoin. Surfaces, chains and routes of several steps aren't counted, and can be far faster. Against 5 measured rates of silanes' and aluminium alkyls' eliminations at high pressure, the rates were off by a mean factor of 18.1 in ωB97M-V, 19.8 in PBE0-D3(BJ) and 86.0 in r²SCAN-D4. As free-energy barriers, in ωB97M-V, 8 differences between them of over 0.2 eV (0.68 on average) were 29% off, and 100% had the right sign. So ωB97M-V missed our pass mark (tenfold, with differences under 50% off and 85% right in sign). No transition metal's rate was checked, nor the slowing at low pressure. These rates aren't in the simulation.", "MoF6": {"fastest_at_400_°C": "MoF6 → MoF5 + F", "log10 of a ceiling on the calculated channels' forward rate per second at 200, 300 and 400 °C": {"ωB97M-V": [-19.4, -12.8, -8.2], "PBE0-D3(BJ)": [-20.0, -13.2, -8.6], "r²SCAN-D4": [-26.0, -18.2, -12.8], "ωB97M(2)": [-21.4, -14.5, -9.6], "CCSD(T)": [-19.9, -13.2, -8.6]}}, "CH3CH(CH3)OH": {"fastest_at_400_°C": "CH3CH(CH3)OH → CH3CHCH2 + H2O", "log10 of the calculated channels' forward rate per second at 200, 300 and 400 °C": {"ωB97M-V": [-16.1, -10.9, -7.3], "PBE0-D3(BJ)": [-15.7, -10.5, -6.9], "r²SCAN-D4": [-14.0, -9.2, -5.6], "ωB97M(2)": [-16.6, -11.3, -7.6], "CCSD(T)": [-16.9, -11.6, -7.8]}}}}, "simulated_growth": {"about": "Simulated every 25 °C. Growth is the metal's atoms a nm² in the last cycle, and counts from 0.15. It's unlimited, as in chemical vapour deposition, if it's over 30 or if a dose of the precursor by itself still deposits over a quarter as much after 200 to 1,900 s of it, on the shared steps, which lack any traps or routes that this cycle's add. That deposit may then still be changing, by tenfold or more. What one reactant deposits otherwise is named at about that share, and etching is a net loss of the metal. Such rates assume an endless supply of gas. Self-limited growth needn't be saturated, since the cycle may clear the residues that stop a reactant by itself. A window is where growth is self-limited, the metal's share of the deposit is within 9 at.% of the film's, the precursor doesn't go on depositing with its residues, and no foreign solid is named. One is named only if it's favoured at the end of every dose (in unlimited growth, of the precursor's), among the elements and the incomplete set of compounds, nearly all binary, that were calculated. The face also has to hold over one atom a nm² of each of its foreign elements, even if only in whole ligands, so a solid may be favoured within a window too. Of several, the one that gains most for each of its atoms is named, though another may be more stable. All four functionals put every checked deposition from a halide, a carbonyl or RuO4 too far uphill, by about half of its enthalpy's mean size, so a lack of growth, or etching, may be false even where they agree.", "rev-vdW-DF2": {"outcomes": {"50 to 125 °C": "no growth of Mo", "150 to 400 °C": "no growth of Mo, with solid MoF3 favoured", "425 to 650 °C": "no growth of Mo"}, "°C": [100, 150, 200, 250, 300, 350, 400], "Mo in a cycle": [0, 0, 0, 0, 0, 0, 0], "Mo from the precursor alone": [0, 0, 0, 0, 0, 0, 0], "at_400_°C_where_the_cycles_give_no_growth": {"left_on_each_nm2": {"F*": 14}}}, "r²SCAN+rVV10": {"outcomes": {"50 to 400 °C": "no growth of Mo, with solid MoF3 favoured", "425 to 650 °C": "no growth of Mo"}, "°C": [100, 150, 200, 250, 300, 350, 400], "Mo in a cycle": [0, 0, 0, 0, 0, 0, 0], "Mo from the precursor alone": [0, 0, 0, 0, 0, 0, 0], "at_400_°C_where_the_cycles_give_no_growth": {"left_on_each_nm2": {"F*": 18}}}, "optB88-vdW": {"outcomes": {"50 to 400 °C": "no growth of Mo, with solid MoF3 favoured", "425 to 650 °C": "no growth of Mo"}, "°C": [100, 150, 200, 250, 300, 350, 400], "Mo in a cycle": [0, 0, 0, 0, 0, 0, 0], "Mo from the precursor alone": [0, 0, 0, 0, 0, 0, 0], "at_400_°C_where_the_cycles_give_no_growth": {"left_on_each_nm2": {"F*": 14}}}, "RPBE": {"outcomes": {"50 to 400 °C": "no growth of Mo, with solid MoF3 favoured", "425 °C": "no growth of Mo", "450 °C": "no growth of Mo, with solid C favoured", "475 to 650 °C": "etching, with solid Mo2C favoured"}, "°C": [100, 150, 200, 250, 300, 350, 400], "Mo in a cycle": [0, 0, 0, 0, 0, 0, 0], "Mo from the precursor alone": [0, 0, 0, 0, 0, 0, 0], "still_changing_in_the_last_cycle": "475 to 500 °C", "at_400_°C_where_the_cycles_give_no_growth": {"left_on_each_nm2": {"F*": 14}}}, "rev-vdW-DF2, if every adsorbate crowds every other": {"50 to 125 °C": "no growth of Mo", "150 to 400 °C": "no growth of Mo, with solid MoF3 favoured", "425 to 650 °C": "no growth of Mo"}, "rev-vdW-DF2, if a metal atom can join or leave the film with one halogen, as at a kink": {"50 to 100 °C": "no growth of Mo", "125 to 400 °C": "no growth of Mo, with solid MoF3 favoured", "425 to 575 °C": "no growth of Mo", "600 to 650 °C": "no growth of Mo, with solid C favoured"}}, "one_simulated_cycle": {"about": "Cycle 100 of rev-vdW-DF2's simulation at 400 °C, on each nm². Only the largest amounts are given.", "doses": [{"dose": "MoF6", "gases_given_off_less_taken_up": {}, "left_after_its_purge": {"F*": 14}}, {"dose": "CH3CH(CH3)OH", "gases_given_off_less_taken_up": {}, "left_after_its_purge": {"F*": 14}}]}, "simulated_window_up_to_400_°C": {"rev-vdW-DF2": "none", "r²SCAN+rVV10": "none", "optB88-vdW": "none", "RPBE": "none", "agreement": "No functional has one.", "rev-vdW-DF2, if every adsorbate crowds every other": "none", "rev-vdW-DF2, if the steps whose tops weren't found have no barrier": "none", "rev-vdW-DF2, if a metal atom can join or leave the film with one halogen, as at a kink": "none"}}